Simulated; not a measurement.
{"formula": "Y2CoNiZn", "space_group": "Imm2", "property": "relaxed structure and formation energy", "method": {"name": "r²SCAN", "program": "dft", "known_error": "On magnetic metals in our tests, it missed measured formation enthalpies by 0.08 eV per atom and volumes by 2% on average. Its competing phases and elements may have used one too. Put on one zero, their energies agreed within 0.13 meV per atom in nine of ten, but about one magnetic run in fifty ended in another state."}, "notes": ["A learned potential took the relaxation's first steps, and DFT finished it. No distortion of lower symmetry was looked for, except any that an order of spins or orbitals brings, so the crystal may be unstable against one.", "The hull is built from a list of measured and predicted phases of these elements, in the same method. Most of those were relaxed by a learned potential and then loosely by DFT, which in a few left the potential's cell as it was.", "In our tests the cohesive energies of 22 transition metals missed by 0.4 eV per atom on average, and a compound carries its elements' errors in proportion.", "The states at the Fermi level are averaged over about 0.1 eV.", "Our list of phases has no other structure of this formula, so none was compared.", "r²SCAN puts the magnetic metals Cr, Fe and Co too low in energy beside many of their compounds, so one that has been made can seem unstable, most of all where that element is among its competing phases. In our tests, the formation energies of CoSb, Co₂P, Zr₂Co, HfCo₂, FeGe, FeSi and Cr₃Si lay about 0.1 to 0.2 eV per atom above measured ones, but those of Pt's alloys with Cr or Fe (CrPt₃, FePt, FePt₃ and Fe₃Pt) lay about as far below."], "caution": "Some of these results are doubtful; see the notes after them.", "structure": {"cell": {"a": 4.237, "b": 8.135, "c": 5.339}, "sites": [["Y", "4d", 0, 0.2917, 0], ["Co", "2a", 0, 0, 0.2939], ["Ni", "2a", 0, 0, 0.7275], ["Zn", "2b", 0, 0.5, 0.5056]], "relaxed_in": "r²SCAN", "before_relaxation": {"source": "a calculated one from the Open Quantum Materials Database", "space_group": "Imm2", "cell": {"a": 4.11, "b": 8.177, "c": 5.479}, "sites": [["Y", "4d", 0, 0.2958, 0], ["Co", "2a", 0, 0, 0.2802], ["Ni", "2a", 0, 0, 0.7286], ["Zn", "2b", 0, 0.5, 0.5086]]}}, "values": {"formation_energy_eV_per_atom": -0.29, "energy_above_hull_meV_per_atom": 41, "cohesive_energy_eV_per_atom": 4.11, "band_gap_eV": 0.0, "states_at_fermi_level_per_eV_per_atom": 0.55, "unenhanced_sommerfeld_coefficient_mJ_per_K2_per_mol_of_atoms": 1.29, "density_g_per_cm3": 6.51, "volume_Å3_per_atom": 18.4, "magnetic_order": "antiferromagnetic", "kind_of_order_is_decided_in_this_method": true, "net_moment_μB_per_formula_unit": 0.0, "dimensions_of_bonding": 3, "is_polar": true, "nearest_neighbours_Å": {"Co–Ni": 2.32, "Ni–Zn": 2.59, "Y–Ni": 2.78}, "neighbours": {"Y": "3 Ni (1 at 2.78 and 2 at 2.97 Å), 3 Co (1 at 2.84 and 2 at 2.93 Å), 4 Zn (1 at 3.14, 2 at 3.18 and 1 at 3.19 Å) and 5 Y (1 at 3.39 and 4 at 3.47 Å)", "Co": "1 Ni at 2.32 Å, 2 Zn at 2.62 Å and 6 Y (2 at 2.84 and 4 at 2.93 Å)", "Ni": "1 Co at 2.32 Å, 2 Zn at 2.59 Å and 6 Y (2 at 2.78 and 4 at 2.97 Å)", "Zn": "2 Ni at 2.59 Å, 2 Co at 2.62 Å and 8 Y (2 at 3.14, 4 at 3.18 and 2 at 3.19 Å)"}, "lowest_mixture_of_other_formulas": [{"formula": "Y2Ni2Zn", "space_group": "Immm", "share_of_atoms": 0.375, "formation_energy_eV_per_atom": -0.426, "structure_is_by_analogy": true}, {"formula": "Y3Co8", "space_group": "Im-3m", "share_of_atoms": 0.275, "formation_energy_eV_per_atom": -0.14, "structure_is_by_analogy": true}, {"formula": "YZn", "space_group": "Pm-3m", "share_of_atoms": 0.25, "formation_energy_eV_per_atom": -0.385, "structure_is_from": "the Materials Project"}, {"formula": "YNi", "space_group": "Pnma", "share_of_atoms": 0.1, "formation_energy_eV_per_atom": -0.374, "structure_is_from": "the Materials Project"}], "energy_above_that_mixture_meV_per_atom": 41}, "notes_on_the_results": {"notes": ["The formation energy is relative to hcp Y (ferromagnetic in r²SCAN, unlike the real metal; the moments lower that metal by about 40 meV per Y atom), ferromagnetic fcc Co (lower in r²SCAN than its usual form), ferromagnetic fcc Ni and hcp Zn.", "Only some starts reach its moments, and DFT often gives such a metal moments that the real one lacks, so this one's may not be real.", "A non-collinear magnetic order, of which none was calculated, is likely to be lower."]}, "run_times": {"relaxation_and_ground_state": ["The learned potential PET-OMat, first guess at the structure, which DFT may not use (5 atoms): 13 s on 4 vCPUs (AMD EPYC).", "r²SCAN single point, 11 runs: from 13 s (5 atoms, 128 k-points, spin-polarised) to 53 s (5 atoms, 576 k-points, spin-polarised, light settings) on 4 vCPUs (AMD EPYC), summing to 5.4 min.", "r²SCAN single point, 10 runs (spin-polarised): from 17 s (10 atoms, 288 k-points, light settings) to 2.1 min (20 atoms, 192 k-points, light settings) on 16 vCPUs (AMD EPYC), summing to 5.5 min.", "r²SCAN relaxation, 4 runs (spin-polarised): from 16 s (5 atoms, 576 k-points, 4 steps) to 54 s (10 atoms, 240 k-points, 8 steps) on 16 vCPUs (AMD EPYC), summing to 2.1 min.", "r²SCAN single point with band energies (10 atoms, 540 k-points, bands at 314 k-points, spin-polarised): 75 s on 16 vCPUs (AMD EPYC).", "Together these used 2.7 vCPU-hours."]}}